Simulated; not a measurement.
{"title": "A matched pair for the selective deposition of Ru: Ru(tmm)(CO)₃, with BuSH as the inhibitor, on Ru(0001) and on chlorinated HfO₂", "precursor": "Ru(tmm)(CO)₃ [tricarbonyl(trimethylenemethane)ruthenium]", "inhibitor": "BuSH [butanethiol]", "co-reactant": "H₂ [hydrogen]", "series": ["Selective deposition: Ru(tmm)(CO)₃ [tricarbonyl(trimethylenemethane)ruthenium], after BuSH [butanethiol], on two surfaces. The first is bare Ru(0001), and the second is each member in turn"], "method": "Plane-wave PAW DFT, on periodic slabs. Learned potentials quenched any glass and proposed the poses and paths, and r²SCAN+rVV10 refined the lowest, so it gives the structures, bond lengths and charges. The other functionals' energies are single points on those structures, with hybrids only where the slab has a gap. A lower pose or path may exist, and only a few sorts of first reaction were searched. On a layer those were up to three sorts at what is left of the surface, and one attack on the inhibitor.", "known_errors": "Such calculations failed our test of whether they predict a measured selectivity. A kinetic rule, which we fixed beforehand, turned their energies into a call of growth on one surface, on the other, or with no selectivity. It was right for 22 of 50 published cases (44%), where always saying “no selectivity” is right for 25. Of the 25 selective cases it got 6 and had 3 backwards, and it called 9 of the other 25 selective. Where all the functionals agreed it was right for 19 of 38. On 24 further cases it got 11, as does that same guess. This tests the slabs, the energies and that rule together, and says nothing of any one energy's accuracy. The simpler comparisons of rates that are given here weren't tested themselves, and neither they nor the methods' agreement should be read as a forecast of whether or where a film grows. Each surface is one small, ideal patch, which is taken to stay as it is. A rate is that of the most reactive site that was found, however scarce, so a face with few such sites can seem as reactive as one with many. Steps, grain boundaries, dirt, later reactions, the precursor's decomposition in the gas and the growth of nuclei are left out, so a ratio of first steps' rates isn't a film's selectivity. This method's transition states missed our check against measurements: r²SCAN+rVV10 put 18 of 19, mostly of small molecules on silicon and metals, lower against the gas than experiments do, and was off by 0.38 eV on average (76% of their mean size, or 3.7 decades in a rate at 250 °C), and rev-vdW-DF2 by 0.30 eV (59%). A second check judged r²SCAN+rVV10's mean errors by pass marks that we fixed beforehand. Its measurements are mostly of small molecules, and its desorptions mostly of weakly bound ones, near 200 K. The 55 free-energy barriers to desorption from metals were 22% off, mostly too high, which passes, but is no better than guessing one value for all (rev-vdW-DF2 was 30% off, mostly too low, and misses). Without Au and Ag r²SCAN+rVV10's error is 32%, which would miss. The 31 on bare oxides and graphite were 18% off, which passes (rev-vdW-DF2 was 29% off, and misses). The 20 prefactors of desorption were 1.5 decades off, mostly too high, which only just passes, but is no better than guessing one value for all. The 16 free-energy barriers to a first reaction on metals were 26% off, mostly too low, which misses (rev-vdW-DF2 was 26% off, mostly too low, and misses). The 14 free-energy barriers to a layer's decomposition on metals were 51% off, mostly too high, which misses, and is no better than guessing one value for all (rev-vdW-DF2 was 50% off, and misses). The worst was four times too high, in a perfect layer that left its fragments no free site, and 3 more layers gave no value. The 10 chances that a precursor reacts at a collision were 4.2 decades off, too high in 8, which misses, and is no better than guessing one value for all (rev-vdW-DF2 was 4.0 decades off, too high in 8, and misses). About half of those references are our estimates from the dose that saturates a face, whereas the calculation is for its best site. The 12 chances that H₂ or CH₄ reacts at a collision with a metal were 1.6 decades off, too high in 12, which passes (rev-vdW-DF2 was 1.0 decades off, too high in 10, and passes). The 43 full layers' densities were 27% off, which misses. On metals the outcome was right for 42 of 43 molecules that react on heating, and 18 of 27 that leave whole, which misses. Another 5 of its slowest cases hadn't ended. No rate was checked for a precursor of Mo, Ru or Hf, on a native oxide, or for any precursor on a layer.", "definitions": "Energies are electronic ones, in eV, with no zero-point term. A binding energy, a top and a reaction energy count from the surface and the molecule apart, and are negative where they lie lower. A reaction's top is its highest saddle, or what stands in for one, and its products may lie higher still. Its barrier is that top above the whole molecule's bound state, as it's given. No barrier was searched between that state and the gas or a path's start, so the desorption barrier is taken as the binding's size. A reaction's values are those of the site where its path was followed, and its product may lie lower at another. A table of the fastest reaction's rates takes each method's own fastest at each temperature. But on a layer each reaction's way in from the gas was followed too, and gives the top where it's the harder step. A layer's loss counts from the intact layer, with any co-reactant apart. It's that of one of the better-held molecules, so a weaker one may go sooner, and the last ones later. A method that has no value for it is given r²SCAN+rVV10's in the fates. Those and the uptakes are a freshly dosed layer's, before any co-reactant. A star marks what is bound to the surface, and ·H a molecule or ligand that has taken up a hydrogen.", "rates": {"about": "Rates are by transition-state theory, from each named method's energies on r²SCAN+rVV10's structures, with a value for each temperature. The spread is the range of the methods' logarithms. rev-vdW-DF2 and optB88-vdW are close kin, so their agreement shows little. Gases are ideal, with their translation, rigid rotation, symmetry number and spin. Calculated vibrations are r²SCAN+rVV10's harmonic ones, of the whole molecule and of the surface's light atoms that it engages. A small imaginary one counts as real, and any under 50 cm⁻¹ is raised to that. Estimated vibrations come from a rule of ours, which turns a gas's rigid motions into soft vibrations and is fitted to calculated ones, so their prefactors are only typical ones. On 919 calculated states, most of them outside that fit, it misses the free energy's thermal part by 12% on average (about 13-fold in a rate at 280 °C), and by far more with bulky ligands, so it's shifted to match a like calculated state where there is one. For a bulky precursor that is bonded or reacting on an insulator's layer, that shift instead comes from fits of ours to how tightly its structure is held, made on about 4,000 calculated states. With each face left out in turn, they miss those states' thermal part by 5% on average (about threefold in a rate at 250 °C). They're less sure in the most crowded states, and at a top that is no saddle. On a conductor's layer the same fits are used, and are less sure, since they were made on insulators. They're corrected there by half of their mean miss on the clean face, for that precursor or else for others. Every site is taken to cover 0.2 nm², to match the calculated one, to ignore its neighbours and to trap each molecule that strikes it while it's empty. Desorption follows from that by detailed balance. “At once” marks a constant over kT/h, about 10¹³ s⁻¹, where this theory fails and no spread is given. A reaction's rate is how fast an unreacted site is converted for good, if that were its only reaction. A product can fall back until its by-product leaves, or until a further step uses it up, which is assumed to take a second. Only the time that a site spends unreacted is counted, so a rate can exceed that step's. A layer's group that leaves as a molecule counts as lost only once it's in the gas. An H atom that splits off an arriving molecule on a metal is assumed not to return. The rate includes the wait for a molecule, so it can't exceed the collisions, and methods that all reach that limit may still differ on the barrier. Tunnelling, other conformers and a weakly bound molecule's free gliding are left out, so the spread isn't the whole error. These are single steps on an ideal face, and not rates of growth.", "celsius": [150, 250, 350], "pressures_Pa": {"precursor": 10, "inhibitor": 100, "co-reactant": 100}}, "surfaces": {"Ru(0001)": {"is": "bare Ru(0001)", "work_function_eV": {"r²SCAN+rVV10": 5.15}}, "chlorinated HfO₂": {"is": "chlorinated monoclinic HfO₂(-111), with 2.3 terminal Cl and 6.9 bridging Cl per nm²", "note": "Its Cl are crowded, as close as about 3 Å, so taking one off also releases strain.", "slab's_band_edges_from_the_vacuum_eV": {"r²SCAN+rVV10": {"highest_filled": -7.85, "lowest_empty": -4.2}, "HSE06-D3(BJ)": {"highest_filled": -8.45, "lowest_empty": -3.81}}}}, "precursor_on_the_clean_surfaces": {"Ru(0001)": {"cell": "1.01 nm², 64 atoms before the gas, 3×3 k-points and 540 eV", "doubts": ["Some of these results are doubtful; see the notes after them."], "whole_molecule": {"held_by": "10 bonds between its C and the face's Ru, 3 bonds between its Ru and the face's Ru and 1 bond between its O and the face's Ru", "shortest_distances_Å": {"its C to the face's Ru": 2.0, "its Ru to the face's Ru": 2.66, "its O to the face's Ru": 2.19}, "its_most_stretched_bond": "Ru–C, by 61%", "bader_charge_of_the_bound_molecule_e": -1.39, "binding_energy_eV": {"r²SCAN+rVV10": -4.17, "rev-vdW-DF2": -3.54, "optB88-vdW": -3.2, "spread": "0.97 eV (23%)"}, "vibrations": "calculated", "desorption": {"log10_prefactor_per_second_at_250_C": 18.9, "log10_rate_constant_per_second": {"r²SCAN+rVV10": [-32.3, -22.5, -15.8], "rev-vdW-DF2": [-24.7, -16.3, -10.7], "optB88-vdW": [-20.7, -13.1, -8.0], "spread": [11.6, 9.4, 7.8]}}}, "fastest_reaction_by_r²SCAN+rVV10_at_250_C": {"equation": "Ru(tmm)(CO)₃ → C₇H₅O₃Ru* + H*, by C–H scission", "doubts": ["Its top is the highest structure on the lowest way through all that DFT's search calculated, and may be no true saddle.", "Some of these results are doubtful; see the notes after them."], "sort": "scission of one of its C–H bonds", "lengths_at_its_top_Å": {"C–H, parting": 1.57}, "bader_charge_of_the_gas's_atoms_at_its_end_e": -1.74, "reaction_energy_eV": {"r²SCAN+rVV10": -4.55, "rev-vdW-DF2": -3.88, "optB88-vdW": -3.49, "spread": "1.06 eV (23%)"}, "vibrations": "calculated", "log10_prefactor_per_second_at_250_C": 13.1, "notes_on_the_results": {"doubts": ["An approximate top stands in for its transition state, so its rate is rough."]}}, "other_reactions": [{"equation": "Ru(tmm)(CO)₃ → Ru(tmm)(CO)₂* + CO*", "doubts": ["Some of these results are doubtful; see the notes after them."], "r²SCAN+rVV10": {"reaction_energy_eV": -4.26}, "notes_on_the_results": {"doubts": ["At 250 °C its product mostly falls back.", "Its top has no imaginary vibration among the atoms that were moved, so it's very flat, or needs more of the face to move.", "Its reaction energy is that of a lower form of the product, to which no way was calculated."]}}], "notes_on_the_results": {"doubts": ["The bound molecule has a bond far longer than in the gas (Ru–C, by 61%), so it's only loosely called whole. Its binding, and the barriers that count from it, are those of a molecule that has already opened or partly come apart."]}}, "chlorinated HfO₂": {"whole_molecule": {"held_by": "no bond or hydrogen bond, going by distances", "shortest_distances_Å": {"its H to the face's Cl": 2.83}, "bader_charge_of_the_bound_molecule_e": -0.01, "binding_energy_eV": {"r²SCAN+rVV10": -0.51, "rev-vdW-DF2": -0.43, "optB88-vdW": -0.62, "HSE06-D3(BJ)": -0.62, "ωB97M-V": -0.58, "spread": "0.19 eV (37%)"}, "vibrations": "calculated", "desorption": {"log10_rate_constant_per_second": {"r²SCAN+rVV10": [12.1, "at once", "at once"], "rev-vdW-DF2": ["at once", "at once", "at once"], "optB88-vdW": [10.8, 12.0, 12.8], "HSE06-D3(BJ)": [10.8, 12.0, 12.8], "ωB97M-V": [11.4, 12.5, "at once"]}}}, "fastest_reaction_by_r²SCAN+rVV10_at_250_C": {"equation": "Ru(tmm)(CO)₃ → Ru(tmm)(CO)₂* + CO", "sort": "loss of its CO to the gas", "lengths_at_its_top_Å": {"Ru–C, parting": 2.89, "Ru–Cl, forming": 3.03}, "reaction_energy_with_the_by_product_in_the_gas_eV": {"r²SCAN+rVV10": 1.17, "rev-vdW-DF2": 1.2, "optB88-vdW": 0.99, "HSE06-D3(BJ)": 0.95, "spread": "0.25 eV (21%)"}, "desorption_barrier_of_the_by_product_eV": {"r²SCAN+rVV10": 0.2, "rev-vdW-DF2": 0.19, "optB88-vdW": 0.26, "HSE06-D3(BJ)": 0.25, "spread": "0.07 eV (35%)"}, "vibrations": "calculated", "log10_prefactor_per_second_at_250_C": 14.1}}}, "inhibitor_on_the_clean_surfaces": {"Ru(0001)": {"cell": "1.01 nm², 64 atoms before the gas, 3×3 k-points and 510 eV", "whole_molecule": {"held_by": "2 bonds between its S and the face's Ru", "shortest_distances_Å": {"its S to the face's Ru": 2.3}, "bader_charge_of_the_bound_molecule_e": -0.01, "binding_energy_eV": {"r²SCAN+rVV10": -2.08, "rev-vdW-DF2": -1.77, "optB88-vdW": -1.71, "spread": "0.37 eV (18%)"}, "vibrations": "calculated", "desorption": {"log10_prefactor_per_second_at_250_C": 18.3, "log10_rate_constant_per_second": {"r²SCAN+rVV10": [-5.8, -1.2, 1.9], "rev-vdW-DF2": [-2.1, 1.8, 4.5], "optB88-vdW": [-1.4, 2.4, 4.9], "spread": [4.4, 3.6, 3.0]}}}, "fastest_reaction_by_r²SCAN+rVV10_at_250_C": {"equation": "BuSH → SBu* + H*, by S–H scission", "sort": "scission of its S–H bond", "lengths_at_its_top_Å": {"S–H, parting": 1.4}, "bader_charge_of_the_gas's_atoms_at_its_end_e": -0.54, "reaction_energy_eV": {"r²SCAN+rVV10": -3.55, "rev-vdW-DF2": -3.14, "optB88-vdW": -3.02, "spread": "0.53 eV (15%)"}, "vibrations": "calculated", "log10_prefactor_per_second_at_250_C": 12.3}, "other_reactions": [{"equation": "BuSH → C₄H₉S* + H*, by C–H scission", "doubts": ["Some of these results are doubtful; see the notes after them."], "r²SCAN+rVV10": {"reaction_energy_eV": -2.51}, "notes_on_the_results": {"doubts": ["Its reaction energy is that of a lower form of the product, to which no way was calculated."]}}]}, "chlorinated HfO₂": {"whole_molecule": {"held_by": "1 hydrogen bond between its H and the face's Cl", "shortest_distances_Å": {"its H to the face's Cl": 2.56}, "bader_charge_of_the_bound_molecule_e": 0.03, "binding_energy_eV": {"r²SCAN+rVV10": -0.53, "rev-vdW-DF2": -0.48, "optB88-vdW": -0.64, "HSE06-D3(BJ)": -0.65, "ωB97M-V": -0.6, "spread": "0.17 eV (32%)"}, "vibrations": "calculated", "desorption": {"log10_prefactor_per_second_at_250_C": 16.9, "log10_rate_constant_per_second": {"r²SCAN+rVV10": [11.9, 12.9, "at once"], "rev-vdW-DF2": [12.5, "at once", "at once"], "optB88-vdW": [10.5, 11.8, 12.6], "HSE06-D3(BJ)": [10.5, 11.7, 12.5], "ωB97M-V": [11.1, 12.2, 12.9], "spread": [2.0, null, null]}}}, "fastest_reaction_by_r²SCAN+rVV10_at_250_C": {"equation": "Cl* + BuSH → SBu* + HCl", "sort": "condensation of its S–H with the face's Cl", "lengths_at_its_top_Å": {"H–S, parting": 1.46, "H–Cl, forming": 1.71, "S–Hf, forming": 2.82}, "reaction_energy_with_the_by_product_in_the_gas_eV": {"r²SCAN+rVV10": 0.51, "rev-vdW-DF2": 0.46, "optB88-vdW": 0.39, "HSE06-D3(BJ)": 0.36, "ωB97M-V": 0.48, "spread": "0.15 eV (29%)"}, "desorption_barrier_of_the_by_product_eV": {"r²SCAN+rVV10": 0.37, "rev-vdW-DF2": 0.34, "optB88-vdW": 0.38, "HSE06-D3(BJ)": 0.39, "ωB97M-V": 0.31, "spread": "0.08 eV (22%)"}, "vibrations": "calculated", "log10_prefactor_per_second_at_250_C": 11.1}}}, "inhibitor_layers": {"Ru(0001)": {"form": "a layer of C₄H₉S from BuSH, held by S–Ru bonds (BuSH → C₄H₉S* + ½ H₂)", "molecules_in_the_cell": 9, "molecules_per_nm2": 5.7, "height_Å": 7.7, "bonds_to_the_face": {"S–Ru": {"for_each_molecule": 2.8, "mean_Å": 2.37}}, "share_of_the_face_hidden_from_above": 0.99, "widest_opening_from_above_Å": 0.2, "widest_opening_with_one_missing_Å": 2.3, "energy_of_adding_the_first_eV": {"r²SCAN+rVV10": -2.93, "rev-vdW-DF2": -2.64, "optB88-vdW": -2.6, "spread": "0.33 eV (11%)"}, "loss_by_heat": {"equation": "C₄H₉S* → C₄H₉* + S*", "doubts": ["Some of these results are doubtful; see the notes after them."], "reaction_energy_eV": {"r²SCAN+rVV10": 0.16, "rev-vdW-DF2": 0.11, "optB88-vdW": 0.09, "spread": "0.07 eV (44%)"}, "vibrations": "calculated and estimated", "log10_rate_of_crossing_its_top_per_molecule_per_second": {"r²SCAN+rVV10": [4.7, 6.3, 7.4], "rev-vdW-DF2": [5.4, 6.8, 7.8], "optB88-vdW": [5.0, 6.5, 7.6], "spread": [0.7, 0.5, 0.4]}, "notes_on_the_results": {"doubts": ["By r²SCAN+rVV10 at 250 °C its product mostly falls back, so its rate of crossing is an upper limit on its decomposing by this path.", "In C₄H₉S* → C₄H₉* + S* nothing was followed to the gas. Its products were reached by no joined path, and may still lie far above their lowest places. So the molecule may decompose nearly as fast as it crosses that top.", "Its reaction energy is that of a lower form of the product, to which no way was calculated.", "The layer is crowded, in that its weakest molecule gains 1.0 eV less than a lone one in r²SCAN+rVV10. Any one molecule's loss can relieve that, so a fast loss may only thin the layer.", "Some states of C₄H₉S* → C₄H₈ + SH* were found at another of the layer's molecules than its first path, so the atoms that are listed for those may be a bystander's."]}}, "loss_by_H₂": {"equation": "C₄H₉S* + H₂ → BuSH + H*", "doubts": ["Some of these results are doubtful; see the notes after them."], "note": "In r²SCAN+rVV10 its top is crossed far faster than this, and the rate is set by the escape of what leaves.", "reaction_energy_with_the_by_product_adsorbed_eV": {"r²SCAN+rVV10": 0.46, "rev-vdW-DF2": 0.58, "optB88-vdW": 0.65, "spread": "0.19 eV (41%)"}, "reaction_energy_with_the_by_product_in_the_gas_eV": {"r²SCAN+rVV10": 1.57, "rev-vdW-DF2": 1.49, "optB88-vdW": 1.74, "spread": "0.25 eV (16%)"}, "vibrations": "calculated", "log10_rate_per_molecule_per_second": {"r²SCAN+rVV10": [-9.5, -5.2, -2.9], "rev-vdW-DF2": [-7.8, -4.5, -2.4], "optB88-vdW": [-10.8, -6.9, -4.3], "spread": [3.0, 2.4, 1.9]}, "notes_on_the_results": {"doubts": ["Another proposed path, which might be lower, came to nothing in DFT.", "A stretch of its way has no located saddle, and a higher one may lie there.", "Its saddle is very loose, or another motion's.", "This is of H₂'s binding. No bound state of the whole molecule was found.", "The layer is crowded, in that its weakest molecule gains 1.0 eV less than a lone one in r²SCAN+rVV10. Any one molecule's loss can relieve that, so a fast loss may only thin the layer."]}}}, "chlorinated HfO₂": {"no_layer": "No layer was built, since by r²SCAN+rVV10 the whole molecule leaves within a second even at 100 °C, and no reaction that was found would leave a lasting product within an hour at 1 kPa and up to 400 °C."}}, "precursor_on_a_full_layer": {"Ru(0001)": {"note": "These take the layer as given, though r²SCAN+rVV10 doesn't show it to stay at 150 or 250 or 350 °C.", "whole_molecule": {"held_by": "no bond or hydrogen bond, going by distances", "shortest_distances_Å": {"its C to an inhibitor's H": 2.79}, "height_of_its_Ru_above_the_undisturbed_layer's_highest_heavy_atom_Å": 3.1, "bader_charge_of_the_bound_molecule_e": -0.01, "binding_energy_eV": {"r²SCAN+rVV10": -0.4, "rev-vdW-DF2": -0.31, "optB88-vdW": -0.5, "spread": "0.19 eV (48%)"}, "vibrations": "estimated", "desorption": {"log10_rate_constant_per_second": {"r²SCAN+rVV10": ["at once", "at once", "at once"], "rev-vdW-DF2": ["at once", "at once", "at once"], "optB88-vdW": [12.9, "at once", "at once"]}}}}}, "precursor_on_a_layer_with_one_molecule_missing": {"Ru(0001)": {"note": "These take the layer as given, though r²SCAN+rVV10 doesn't show it to stay at 150 or 250 or 350 °C.", "not_searched": ["The products of scission of its Ru–CO bond didn't keep their bonds as DFT relaxed them."], "whole_molecule": {"held_by": "no bond or hydrogen bond, going by distances", "shortest_distances_Å": {"its H to an inhibitor's H": 2.17}, "height_of_its_Ru_above_the_undisturbed_layer's_highest_heavy_atom_Å": 2.1, "bader_charge_of_the_bound_molecule_e": -0.01, "binding_energy_eV": {"r²SCAN+rVV10": -0.52, "rev-vdW-DF2": -0.46, "optB88-vdW": -0.69, "spread": "0.23 eV (44%)"}, "vibrations": "estimated", "desorption": {"log10_rate_constant_per_second": {"r²SCAN+rVV10": [12.7, "at once", "at once"], "rev-vdW-DF2": ["at once", "at once", "at once"], "optB88-vdW": [10.6, 12.0, 12.8]}}}, "fastest_reaction_by_r²SCAN+rVV10_at_250_C": {"equation": "Ru(tmm)(CO)₃ → C₇H₅O₃Ru* + H*, by C–H scission", "doubts": ["Some of these results are doubtful; see the notes after them."], "sort": "scission of one of its C–H bonds", "lengths_at_its_top_Å": {"C–H, parting": 1.51}, "reaction_energy_eV": {"r²SCAN+rVV10": -0.26, "rev-vdW-DF2": 0.15, "optB88-vdW": -0.02, "spread": "0.41 eV (158%)"}, "vibrations": "estimated", "log10_prefactor_per_second_at_250_C": 11.2, "notes_on_the_results": {"doubts": ["By r²SCAN+rVV10 at 250 °C its H could return within a second, so its rate holds only if that H is carried off.", "Its saddle wasn't followed down to the reactants and the products."]}}, "other_reactions": [{"doubts": ["Some of these results are doubtful; see the notes after them."], "r²SCAN+rVV10": {"reaction_energy_with_the_by_product_in_the_gas_eV": 0.19}, "notes_on_the_results": {"doubts": ["Its top is a constrained structure, and no saddle.", "Its top is a structure with its bonds held at the far end of the learned potential's path, which was still rising there.", "The path was still rising at its top, so the true one may be higher, unless that rise was only the springs' strain.", "In the learned potential its products didn't keep the equation's bonds while they lay together on the surface, so only their energy apart is given.", "Other bonds changed too, or an inhibitor was pushed up, and the energies include that."]}}]}}, "comparison": {"about": "These are calculated steps on ideal slabs, and no forecast of whether or where a film grows, even where the methods agree. A rule that we built on such steps called 22 of 50 published cases of selective deposition rightly (44%), where always saying “no selectivity” gets 25. What follows comes from the same states as the rates above. The precursor's uptake is how often an empty site gains it for at least a second. Where the bound molecule stays that long, every collision is assumed to count, less any that a calculated saddle before that state turns back. Otherwise it's the collisions times the chance of its likeliest reaction that leaves its central atom there. It has a range where a product can fall back or carry that atom off, or where the whole molecule, if it ignored its neighbours, would fill most sites but leaves within a second, as the further step that uses that state up takes a second or no time. Where r²SCAN+rVV10 has a by-product leave within that second, its calculated exit is the further step, and gives no range. By our own criterion the inhibitor stays where a lone molecule takes the layer's form within 100 s at 100 Pa, and then can't return to the gas within a second. A form that loses an H to a metal, or an acidic one to a bare metallic nitride's N or a metal's adsorbed O (whose hop to the metal is assumed), stays instead unless it's over 0.2 eV uphill in free energy, with that H adsorbed or gone as H₂ at 0.1 Pa, and always where we lack the H's energy. The layer is then taken to be complete, unless heat removes one of its molecules, or takes one over the top of a scission on a metal (other than a β hydrogen's), within a second, which may only thin it, and the precursor then has no rate. Nor has it where a form that wouldn't last crosses such a top, or loses one of two fragments other than H, sooner than it returns to the gas. Otherwise, where no form stays the surface is taken to be clean, though a few molecules may still break there, and where only another form does, whose layer wasn't calculated, the precursor has no rate. A layer is full by our own cut-off on what a further molecule gains, and a missing molecule's site is as it was before the inhibitor came. Further bonds, cross-links and reactions of a molecule's leftover ligands are left out, and only a few sorts of loss were searched. A form that has given off a by-product is assumed not to return, though on a hydroxylated oxide it might, by taking a neighbouring OH's proton.", "the_inhibitor's_fate": {"Ru(0001)": {"r²SCAN+rVV10": ["thins or decomposes", "thins or decomposes", "thins or decomposes"], "rev-vdW-DF2": ["thins or decomposes", "thins or decomposes", "thins or decomposes"], "optB88-vdW": ["thins or decomposes", "thins or decomposes", "thins or decomposes"]}, "chlorinated HfO₂": {"r²SCAN+rVV10": ["reacts too slowly to stay", "reacts too slowly to stay", "reacts too slowly to stay"], "rev-vdW-DF2": ["reacts too slowly to stay", "reacts too slowly to stay", "reacts too slowly to stay"], "optB88-vdW": ["reacts too slowly to stay", "reacts too slowly to stay", "reacts too slowly to stay"], "HSE06-D3(BJ)": ["reacts too slowly to stay", "reacts too slowly to stay", "reacts too slowly to stay"], "ωB97M-V": ["reacts too slowly to stay", "reacts too slowly to stay", "reacts too slowly to stay"]}}, "log10_of_the_precursor's_uptake_on_Ru(0001)_over_that_on_chlorinated HfO₂": {"without the inhibitor": {"r²SCAN+rVV10": [20.4, 17.1, 14.8], "rev-vdW-DF2": [20.8, 17.4, 15.0], "optB88-vdW": [17.6, 14.8, 12.9], "spread": [3.2, 2.6, 2.1]}}, "at_250_C": {"the inhibitor": "By r²SCAN+rVV10, on Ru(0001) the inhibitor thins or decomposes, and on chlorinated HfO₂ it reacts too slowly to stay. On Ru(0001) heat breaks up a better-held molecule of the layer in very roughly 10^-6 s (C₄H₉S* → C₄H₉* + S*, +0.2 eV), though its fragments may rejoin. What that leaves can differ from the calculated gap.", "without the inhibitor": "By r²SCAN+rVV10, on Ru(0001) the precursor binds by 4.2 eV and stays, and is assumed to be taken up at every collision, which is an upper limit, as any barrier on its way in is left out. On Ru(0001) its bound state already has a bond far longer than in the gas, and so is partly reacted. On chlorinated HfO₂ the precursor is taken up by reacting (Ru(tmm)(CO)₃ → Ru(tmm)(CO)₂* + CO), at under 10^-10 s⁻¹. Its calculated uptake is at least tenfold faster on Ru(0001) by all 3 methods."}}, "run_times": {"about": "Measured hours of all the calculations that this pair draws on, most of which other records share. A card is a GPU.", "programs": ["dft", "dft", "PET-MAD-S 1.6.0", "dft-python", "simple-dftd3 1.7"], "r²SCAN+rVV10": {"core_hours": 2419.98}, "rev-vdW-DF2": {"core_hours": 317.81}, "optB88-vdW": {"core_hours": 318.36}, "HSE06-D3(BJ)": {"core_hours": 117.74}, "ωB97M-V": {"core_hours": 133.72, "card_hours": 0.01}, "searches, and other runs": {"core_hours": 930.78, "card_hours": 0.23}}}